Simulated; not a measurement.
{"fragment": "cyclo[CH2CH2CHCHCH]", "formula": "C5H7", "face": "Ru(10-15)", "about": "Part of a network of reactions for the thermal atomic layer deposition of Ru on itself. The slab was cut from the crystal at rev-vdW-DF2's lattice (a = 2.711, c = 4.276 Å), and is 7.2 Å thick, with its lowest 50% of atoms held. It has narrow (0001) terraces, between steps of both close-packed sorts. In rev-vdW-DF2's tests of this slab with Cl, CO and an adatom, a finer k-mesh than the energies' moved an energy of adsorption by up to 0.01 eV (0.6%), a wider cell (where the site was the same) by 0.01 eV (0.6%), and more held layers by 0.13 eV (7.0%), where the percentages are of those energies' mean size.", "method": "Plane-wave PAW DFT. rev-vdW-DF2 made the structures and vibrations, from starts that learned potentials proposed, and r²SCAN+rVV10, optB88-vdW and RPBE are single points on those structures. optB88-vdW is close kin to rev-vdW-DF2, so their agreement shows little, and RPBE has no dispersion, so it binds large fragments too weakly. A star marks what is adsorbed. Each fragment is alone in its cell on a clean face, where a film that grows is crowded and rough. Energies are electronic, with no zero-point energy unless they say so. The slab is Ru80, with its lowest 40 atoms held, in a cell of 1.35 nm² by 25 Å, with a dipole correction. Its k-mesh is 2×2 shifted for structures and 3×3 for energies, which are extrapolated from a Gaussian smearing of 0.2 eV. Each energy had a search for lower electronic states. rev-vdW-DF2's also tested for a magnet, and the other methods have spin only where it found one. Free molecules and solids were relaxed in rev-vdW-DF2 too, in cells and meshes of their own, and each method has one cutoff for them and the slab. Atoms count as bonded within 1.22 times the sum of their covalent radii plus 0.1 Å, and hollows of different stacking aren't told apart. Wavenumbers are with the slab held still, so by the reduced mass the stretch of a bond to one of its atoms is too low, by up to about half where that atom is much the lighter.", "search": "The learned potential PET-MAD relaxed 64 starts, which were made by docking it at random sites. It then tried 32 changes to the lowest. Another learned potential relaxed 96 more starts. DFT relaxed 5 of the proposed structures.", "known_errors": ["Against 9 binding energies of H, O and small molecules on Ru, Rh and Ir, derived from measurements, the mean absolute error was 0.33 eV (29% of the mean size) in rev-vdW-DF2, 0.49 (43%) in r²SCAN+rVV10, 0.33 (29%) in optB88-vdW and 0.29 (25%) in RPBE. In rev-vdW-DF2, all of them were too strong. RPBE's error is mostly that of NH₃ and two alkanes, which it binds too weakly or not at all. In rev-vdW-DF2, 7 differences between them of over 0.2 eV (0.61 on average) were 25% off, and 100% had the right sign. So rev-vdW-DF2 missed our pass mark (0.2 eV and 25%, with differences under 50% off and 85% right in sign). Trends between faces are barely tested. No measured case had a halogen, a precursor or a large ligand, or was on Mo or a compound.", "A random 75 early fragments were searched again, about three times as hard and from another seed. In rev-vdW-DF2 that found a state over 0.1 eV lower (3% of a mean formation energy) in 6 of them, by at most 0.8 eV. The larger ones among them had had about 50 to 65 starts on PET-MAD, where later ones have 112."], "first_starts_that_became_something_else_on_PET-MAD": {"cyclo[CCH2CH2CHCH]* + H*": 1, "cyclo[CCHCH2CH2CH]* + H*": 1}, "formation_energy_eV": {"reaction": "5 CH4(g) → cyclo[CH2CH2CHCHCH]* + 6.5 H2(g)", "rev-vdW-DF2": 3.02, "r²SCAN+rVV10": 3.4, "optB88-vdW": 3.03, "RPBE": 4.72, "range": "1.70 eV, 48% of their mean size (0.38 eV without RPBE)", "signs": "agree"}, "in_rev-vdW-DF2": {"bonded": "C to 2 Ru; C to 1 Ru (×2)", "bonds_to_the_slab_Å": {"C1–Ru(s)": [2.42, 2.43], "C3–Ru(s)": [2.12], "C11–Ru(s)": [2.12]}, "own_bonds_Å": {"C1–C3": 1.45, "C3–C5": 1.53, "C5–C8": 1.55, "C1–C11": 1.45, "C8–C11": 1.53}, "bader_charge_e": -0.25, "bader_charges_e": {"C1": -0.16, "C3": -0.15, "C5": 0.03, "C8": 0.03, "C11": -0.15}, "work_function_eV": {"clean": 4.87, "with_it": 4.44}, "d_band_centre_of_the_bonded_atoms_when_clean_eV": -1.32, "largest_move_of_a_slab_atom_Å": 0.09, "wavenumbers_cm-1": "64 69 108 155 193 281 373 495 679 704 751 778 808 877 884 917 935 976 1036 1040 1122 1190 1198 1228 1249 1308 1317 1412 1424 2900 2904 2932 2950 3005 3007 3092", "poses_and_their_eV_above_it_on_the_structures_mesh": [["C to 1 Ru (×4); H to 1 Ru", 0.0], ["C to 2 Ru; C to 1 Ru (×2)", 0.0], ["C to 1 Ru; C to 2 Ru (×2)", 0.06], ["C to 1 Ru; C to 2 Ru (×2)", 0.2]], "structure_Å": "C1 0.00 0.00 1.92; H2 1.05 0.10 2.21; C3 -0.94 1.11 1.94; H4 -0.64 2.03 2.45; C5 -2.34 0.55 2.22; H6 -3.08 0.89 1.48; H7 -2.68 0.92 3.20; C8 -2.18 -1.00 2.23; H9 -2.43 -1.41 3.22; H10 -2.85 -1.48 1.50; C11 -0.70 -1.27 1.94; H12 -0.23 -2.12 2.44; Ru(s) -0.34 1.34 -0.08; Ru(s) -0.05 -1.36 -0.08"}, "run_times": ["a search for a fragment's poses with the learned potential PET-MAD (92 atoms): 285 s on 16 vCPUs (AMD EPYC).", "relaxations with a learned potential, and not DFT (92 atoms): 14 s on one shared H100.", "rev-vdW-DF2 relaxation of a slab, 6 runs (80 to 92 atoms): 45 to 1,956 s each on 16 vCPUs (AMD EPYC, Intel Xeon).", "rev-vdW-DF2 single point on a slab, with a search for lower electronic states, 4 runs (80 to 92 atoms): 31 to 650 s each on 16 vCPUs (AMD EPYC).", "r²SCAN+rVV10 single point on a slab, with a search for lower electronic states, 2 runs (80 to 92 atoms): 170 to 235 s each on 16 vCPUs (AMD EPYC).", "optB88-vdW single point on a slab, with a search for lower electronic states, 2 runs (80 to 92 atoms): 45 to 71 s each on 16 vCPUs (AMD EPYC).", "RPBE single point on a slab, with a search for lower electronic states, 2 runs (80 to 92 atoms): 39 to 94 s each on 16 vCPUs (AMD EPYC).", "rev-vdW-DF2 force constants of an adsorbate by finite differences in the DFT code, 2 runs (92 atoms): 903 to 1,238 s each on 16 vCPUs (AMD EPYC, Intel Xeon)."]}